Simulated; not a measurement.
{"series": "H₂ molecules in amorphous In–Zn oxide (In:Zn = 1:3)", "what_changes": "the site", "about": "These values are gathered from the members' own records, and the series may have further members that aren't given here. A pair of members is compared in the methods that have both. The methods disagree on it if two put it in opposite orders, each by more than any stated margin, and it's otherwise too close to tell if one is within that margin. Signs are counted likewise. A percentage is null where the mean size is within the margin. Agreement between methods doesn't show that they're right.", "quantities": [{"quantity": "the formation energy at charge 0, where H₂ splits as it settles, in eV", "methods_and_checks": ["Plane-wave PAW DFT, in periodic amorphous cells of about 72 metal atoms that a learned potential quenched and r²SCAN relaxed. r²SCAN found the structures, and the hybrids are single points there. DD-PBE0 has 1/ε∞ of exact exchange, and HISS is a double range-separated hybrid. \"HSE06, relaxed\" is no single point, but has each structure converged again in HSE06. At each charge DFT relaxed starting structures about the site, and for a full shell that stayed there a learned potential proposed more. The lowest form at the site was taken, which needn't be the lowest in the cell. Where hops were searched, it then settled, step by step, into any lower minimum that it reaches with its electrons kept, either over less than 0.2 eV or, if that minimum is no hop away, by a way no higher than its lowest hop. Values are for the settled form unless they say otherwise. Only intact H₂ was searched, and a split pair may lie lower. Its turning is treated as a harmonic vibration, which is crude in a wide void. A formation energy has the Fermi level at the conduction edge, counts O from ½O₂ and H from ½H₂ at rest, and has Kumagai and Oba's correction for a charge's images. A level (q/q′) is the Fermi level at which those charges tie. Levels are counted from the same method's conduction edge in the perfect cell, with its atoms at rest, so a negative one is in the gap and a positive one in the band. A site that has no such form, as one that traps nothing, has no value. From each method's conduction edge, 29 levels lay on average 0.57 eV higher in r²SCAN than in the RPA with G₀W₀'s edge, and 0.40 higher in HSE06 (19 and 14% of G₀W₀'s gap). DD-PBE0's and HISS's differed from the RPA's by 2 and 5% of it (root mean squares), though their gaps are 17% wider. In a larger sample r²SCAN's offset from the RPA was about 60% greater in Ga₂O₃ than in In-rich films, and HSE06's 35% (from seven and eight levels), so both probably understate a fall in levels with Ga. Shallow forms may ionise in a larger cell, and are commonest in films with little Ga. We found no measured energy of H₂ in such a film, so that is unchecked. In crystalline ZnO, r²SCAN's harmonic H–H stretch was 1.4% under the one that measured lines imply."], "members": [{"member": "cell 1, site 149", "r²SCAN": 0.09, "HSE06": 0.15, "DD-PBE0": 0.13, "HISS": 0.06, "HSE06, relaxed": 0.15}, {"member": "cell 5, site 95", "r²SCAN": 0.06, "HSE06": 0.07, "DD-PBE0": 0.05, "HISS": -0.05, "HSE06, relaxed": 0.06}], "agreement": {"margin": 0.05, "all methods": {"on_each_member's_sign": {"agree": 1, "disagree": 0, "too_close_to_tell": 1}, "on_each_pair's_order": {"agree": 0, "disagree": 0, "too_close_to_tell": 1}}, "HSE06 against r²SCAN": {"on_each_member's_sign": {"agree": 2, "disagree": 0}, "on_each_pair's_order": {"agree": 0, "disagree": 0, "too_close_to_tell": 1}, "mean_difference": 0.035, "mean_absolute_difference_as_percent_of_the_mean_size": 46.7, "mean_absolute_difference_in_changes_between_members_as_percent_of_their_mean_size": null}, "DD-PBE0 against r²SCAN": {"on_each_member's_sign": {"agree": 1, "disagree": 0, "too_close_to_tell": 1}, "on_each_pair's_order": {"agree": 0, "disagree": 0, "too_close_to_tell": 1}, "mean_difference": 0.015, "mean_absolute_difference_as_percent_of_the_mean_size": 33.3, "mean_absolute_difference_in_changes_between_members_as_percent_of_their_mean_size": null}, "HISS against r²SCAN": {"on_each_member's_sign": {"agree": 1, "disagree": 0, "too_close_to_tell": 1}, "on_each_pair's_order": {"agree": 0, "disagree": 0, "too_close_to_tell": 1}, "mean_difference": -0.07, "mean_absolute_difference_as_percent_of_the_mean_size": 93.3, "mean_absolute_difference_in_changes_between_members_as_percent_of_their_mean_size": null}, "HSE06, relaxed against r²SCAN": {"on_each_member's_sign": {"agree": 2, "disagree": 0}, "on_each_pair's_order": {"agree": 0, "disagree": 0, "too_close_to_tell": 1}, "mean_difference": 0.03, "mean_absolute_difference_as_percent_of_the_mean_size": 40.0, "mean_absolute_difference_in_changes_between_members_as_percent_of_their_mean_size": null}}}, {"quantity": "the barrier of the lowest hop found at charge 0 (from one H on metal and a hydroxyl to H₂), in eV", "methods_and_checks": ["Plane-wave PAW DFT, in periodic amorphous cells of about 72 metal atoms that a learned potential quenched and r²SCAN relaxed. r²SCAN found the structures, and the hybrids are single points there. DD-PBE0 has 1/ε∞ of exact exchange, and HISS is a double range-separated hybrid. \"HSE06, relaxed\" is no single point, but has each structure converged again in HSE06. At each charge DFT relaxed starting structures about the site, and for a full shell that stayed there a learned potential proposed more. The lowest form at the site was taken, which needn't be the lowest in the cell. Where hops were searched, it then settled, step by step, into any lower minimum that it reaches with its electrons kept, either over less than 0.2 eV or, if that minimum is no hop away, by a way no higher than its lowest hop. Values are for the settled form unless they say otherwise. Only intact H₂ was searched, and a split pair may lie lower. Its turning is treated as a harmonic vibration, which is crude in a wide void. A hop moves an O or H by over 1.5 Å to another site, or changes what an H is bonded to. It keeps any trapped electrons at every minimum and saddle on its way, and in r²SCAN has a barrier back of at least 0.15 eV. Its barrier is r²SCAN's highest saddle over the start, with no zero-point energy or correction for images. Where it has several, those within 0.1 eV of that one were tested too, and some lower ones, as where its prefactor is large. Its rate adds the waiting time over any of them that lengthens the wait by a quarter or more in some method. An untested one may still be the slowest. A rate is along that one way, and counts no time in any minimum but the start. A hop's end may fall further. A single hop may be undone, so these aren't the activation energies of diffusion. A hop is a site's lowest of its sort in r²SCAN, even where the defect would sooner ionise. A site has no value where none of that sort was converged, and may have none where its search suggests a lower one, so those that have one needn't be typical. Nor has it one in a method in which the hop is shallow, with a filled level at its start or a counted saddle over the conduction edge or within 0.3 eV of it. Against the RPA at the same structures, 36 barriers of defects with H were on average 12% lower in r²SCAN, and 7 to 8% in HSE06 and DD-PBE0, while HISS's scattered by 12%. For 24 of bare vacancies, the root mean square difference was 5% in HSE06 and DD-PBE0, 10% in r²SCAN and 14% in HISS. Converged again in cells eight times as large, in r²SCAN at the lower cutoff, 61 barriers moved by 0.10 eV (root mean square; 12% of their mean), and most where the defect rearranges the film widely. Nine more had saddles whose filled level lay over r²SCAN's conduction edge or within 0.3 eV of it, and at least four of those ionised. Even with their electrons kept at the defect, the nine fell by 25% on average (17% in HSE06 at those structures), and two by over 75%. We found no measured barrier or rate that is known to be this defect's, so these values are unchecked. Models of films' anneals and transistors' drift that were built on like calculations have missed their tests against measurements."], "members": [{"member": "cell 1, site 149", "r²SCAN": 0.42, "HSE06": 0.42, "DD-PBE0": 0.42, "HISS": 0.46, "HSE06, relaxed": 0.42}, {"member": "cell 5, site 95", "r²SCAN": 0.29, "HSE06": 0.38, "DD-PBE0": 0.38, "HISS": 0.41, "HSE06, relaxed": 0.38}], "agreement": {"margin": 0.05, "all methods": {"on_each_member's_sign": {"agree": 2, "disagree": 0}, "on_each_pair's_order": {"agree": 0, "disagree": 0, "too_close_to_tell": 1}}, "HSE06 against r²SCAN": {"on_each_member's_sign": {"agree": 2, "disagree": 0}, "on_each_pair's_order": {"agree": 0, "disagree": 0, "too_close_to_tell": 1}, "mean_difference": 0.045, "mean_absolute_difference_as_percent_of_the_mean_size": 12.7, "mean_absolute_difference_in_changes_between_members_as_percent_of_their_mean_size": 69.2}, "DD-PBE0 against r²SCAN": {"on_each_member's_sign": {"agree": 2, "disagree": 0}, "on_each_pair's_order": {"agree": 0, "disagree": 0, "too_close_to_tell": 1}, "mean_difference": 0.045, "mean_absolute_difference_as_percent_of_the_mean_size": 12.7, "mean_absolute_difference_in_changes_between_members_as_percent_of_their_mean_size": 69.2}, "HISS against r²SCAN": {"on_each_member's_sign": {"agree": 2, "disagree": 0}, "on_each_pair's_order": {"agree": 0, "disagree": 0, "too_close_to_tell": 1}, "mean_difference": 0.08, "mean_absolute_difference_as_percent_of_the_mean_size": 22.5, "mean_absolute_difference_in_changes_between_members_as_percent_of_their_mean_size": 61.5}, "HSE06, relaxed against r²SCAN": {"on_each_member's_sign": {"agree": 2, "disagree": 0}, "on_each_pair's_order": {"agree": 0, "disagree": 0, "too_close_to_tell": 1}, "mean_difference": 0.045, "mean_absolute_difference_as_percent_of_the_mean_size": 12.7, "mean_absolute_difference_in_changes_between_members_as_percent_of_their_mean_size": 69.2}}}, {"quantity": "the formation energy at charge 0, where H₂ stays whole, in eV", "methods_and_checks": ["Plane-wave PAW DFT, in periodic amorphous cells of about 72 metal atoms that a learned potential quenched and r²SCAN relaxed. r²SCAN found the structures, and the hybrids are single points there. DD-PBE0 has 1/ε∞ of exact exchange, and HISS is a double range-separated hybrid. \"HSE06, relaxed\" is no single point, but has each structure converged again in HSE06. At each charge DFT relaxed starting structures about the site, and for a full shell that stayed there a learned potential proposed more. The lowest form at the site was taken, which needn't be the lowest in the cell. Where hops were searched, it then settled, step by step, into any lower minimum that it reaches with its electrons kept, either over less than 0.2 eV or, if that minimum is no hop away, by a way no higher than its lowest hop. Values are for the settled form unless they say otherwise. Only intact H₂ was searched, and a split pair may lie lower. Its turning is treated as a harmonic vibration, which is crude in a wide void. A formation energy has the Fermi level at the conduction edge, counts O from ½O₂ and H from ½H₂ at rest, and has Kumagai and Oba's correction for a charge's images. A level (q/q′) is the Fermi level at which those charges tie. Levels are counted from the same method's conduction edge in the perfect cell, with its atoms at rest, so a negative one is in the gap and a positive one in the band. A site that has no such form, as one that traps nothing, has no value. From each method's conduction edge, 29 levels lay on average 0.57 eV higher in r²SCAN than in the RPA with G₀W₀'s edge, and 0.40 higher in HSE06 (19 and 14% of G₀W₀'s gap). DD-PBE0's and HISS's differed from the RPA's by 2 and 5% of it (root mean squares), though their gaps are 17% wider. In a larger sample r²SCAN's offset from the RPA was about 60% greater in Ga₂O₃ than in In-rich films, and HSE06's 35% (from seven and eight levels), so both probably understate a fall in levels with Ga. Shallow forms may ionise in a larger cell, and are commonest in films with little Ga. We found no measured energy of H₂ in such a film, so that is unchecked. In crystalline ZnO, r²SCAN's harmonic H–H stretch was 1.4% under the one that measured lines imply."], "members": [{"member": "cell 2, site 117", "r²SCAN": 0.66, "HSE06": 0.83, "DD-PBE0": 0.82, "HISS": 0.78, "HSE06, relaxed": 0.83}, {"member": "cell 3, site 72", "r²SCAN": 0.24, "HSE06": 0.36, "DD-PBE0": 0.34, "HISS": 0.27, "HSE06, relaxed": 0.36}, {"member": "cell 4, site 146", "r²SCAN": 0.38, "HSE06": 0.5, "DD-PBE0": 0.49, "HISS": 0.44, "HSE06, relaxed": 0.5}, {"member": "cell 6, site 120", "r²SCAN": 0.27, "HSE06": 0.39, "DD-PBE0": 0.37, "HISS": 0.31, "HSE06, relaxed": 0.39}, {"member": "cell 7, site 84", "r²SCAN": 0.11, "HSE06": 0.19, "DD-PBE0": 0.18, "HISS": 0.05, "HSE06, relaxed": 0.2}], "agreement": {"margin": 0.05, "all methods": {"on_each_member's_sign": {"agree": 4, "disagree": 0, "too_close_to_tell": 1}, "on_each_pair's_order": {"agree": 9, "disagree": 0, "too_close_to_tell": 1}}, "HSE06 against r²SCAN": {"on_each_member's_sign": {"agree": 5, "disagree": 0}, "on_each_pair's_order": {"agree": 9, "disagree": 0, "too_close_to_tell": 1}, "mean_difference": 0.122, "mean_absolute_difference_as_percent_of_the_mean_size": 36.7, "mean_absolute_difference_in_changes_between_members_as_percent_of_their_mean_size": 14.5}, "DD-PBE0 against r²SCAN": {"on_each_member's_sign": {"agree": 5, "disagree": 0}, "on_each_pair's_order": {"agree": 9, "disagree": 0, "too_close_to_tell": 1}, "mean_difference": 0.108, "mean_absolute_difference_as_percent_of_the_mean_size": 32.5, "mean_absolute_difference_in_changes_between_members_as_percent_of_their_mean_size": 15.3}, "HISS against r²SCAN": {"on_each_member's_sign": {"agree": 4, "disagree": 0, "too_close_to_tell": 1}, "on_each_pair's_order": {"agree": 9, "disagree": 0, "too_close_to_tell": 1}, "mean_difference": 0.038, "mean_absolute_difference_as_percent_of_the_mean_size": 18.7, "mean_absolute_difference_in_changes_between_members_as_percent_of_their_mean_size": 31.5}, "HSE06, relaxed against r²SCAN": {"on_each_member's_sign": {"agree": 5, "disagree": 0}, "on_each_pair's_order": {"agree": 9, "disagree": 0, "too_close_to_tell": 1}, "mean_difference": 0.124, "mean_absolute_difference_as_percent_of_the_mean_size": 37.3, "mean_absolute_difference_in_changes_between_members_as_percent_of_their_mean_size": 12.9}}}, {"quantity": "the barrier of the lowest hop found at charge 0 (from H₂ to one H on metal and a hydroxyl), in eV", "methods_and_checks": ["Plane-wave PAW DFT, in periodic amorphous cells of about 72 metal atoms that a learned potential quenched and r²SCAN relaxed. r²SCAN found the structures, and the hybrids are single points there. DD-PBE0 has 1/ε∞ of exact exchange, and HISS is a double range-separated hybrid. \"HSE06, relaxed\" is no single point, but has each structure converged again in HSE06. At each charge DFT relaxed starting structures about the site, and for a full shell that stayed there a learned potential proposed more. The lowest form at the site was taken, which needn't be the lowest in the cell. Where hops were searched, it then settled, step by step, into any lower minimum that it reaches with its electrons kept, either over less than 0.2 eV or, if that minimum is no hop away, by a way no higher than its lowest hop. Values are for the settled form unless they say otherwise. Only intact H₂ was searched, and a split pair may lie lower. Its turning is treated as a harmonic vibration, which is crude in a wide void. A hop moves an O or H by over 1.5 Å to another site, or changes what an H is bonded to. It keeps any trapped electrons at every minimum and saddle on its way, and in r²SCAN has a barrier back of at least 0.15 eV. Its barrier is r²SCAN's highest saddle over the start, with no zero-point energy or correction for images. Where it has several, those within 0.1 eV of that one were tested too, and some lower ones, as where its prefactor is large. Its rate adds the waiting time over any of them that lengthens the wait by a quarter or more in some method. An untested one may still be the slowest. A rate is along that one way, and counts no time in any minimum but the start. A hop's end may fall further. A single hop may be undone, so these aren't the activation energies of diffusion. A hop is a site's lowest of its sort in r²SCAN, even where the defect would sooner ionise. A site has no value where none of that sort was converged, and may have none where its search suggests a lower one, so those that have one needn't be typical. Nor has it one in a method in which the hop is shallow, with a filled level at its start or a counted saddle over the conduction edge or within 0.3 eV of it. Against the RPA at the same structures, 36 barriers of defects with H were on average 12% lower in r²SCAN, and 7 to 8% in HSE06 and DD-PBE0, while HISS's scattered by 12%. For 24 of bare vacancies, the root mean square difference was 5% in HSE06 and DD-PBE0, 10% in r²SCAN and 14% in HISS. Converged again in cells eight times as large, in r²SCAN at the lower cutoff, 61 barriers moved by 0.10 eV (root mean square; 12% of their mean), and most where the defect rearranges the film widely. Nine more had saddles whose filled level lay over r²SCAN's conduction edge or within 0.3 eV of it, and at least four of those ionised. Even with their electrons kept at the defect, the nine fell by 25% on average (17% in HSE06 at those structures), and two by over 75%. We found no measured barrier or rate that is known to be this defect's, so these values are unchecked. Models of films' anneals and transistors' drift that were built on like calculations have missed their tests against measurements."], "members": [{"member": "cell 2, site 117", "r²SCAN": 0.26, "HSE06": 0.24, "DD-PBE0": 0.24, "HISS": 0.3, "HSE06, relaxed": 0.24}, {"member": "cell 3, site 72", "r²SCAN": 0.24, "HSE06": 0.23, "DD-PBE0": 0.24, "HISS": 0.3, "HSE06, relaxed": 0.24}, {"member": "cell 4, site 146", "r²SCAN": 0.31, "HSE06": 0.32, "DD-PBE0": 0.32, "HISS": 0.35, "HSE06, relaxed": 0.32}, {"member": "cell 6, site 120", "r²SCAN": 0.52, "HSE06": 0.5, "DD-PBE0": 0.5, "HISS": 0.55, "HSE06, relaxed": 0.49}, {"member": "cell 7, site 84", "r²SCAN": 0.59, "HSE06": 0.57, "DD-PBE0": 0.58, "HISS": 0.63, "HSE06, relaxed": 0.57}], "agreement": {"margin": 0.05, "all methods": {"on_each_member's_sign": {"agree": 5, "disagree": 0}, "on_each_pair's_order": {"agree": 7, "disagree": 0, "too_close_to_tell": 3}}, "HSE06 against r²SCAN": {"on_each_member's_sign": {"agree": 5, "disagree": 0}, "on_each_pair's_order": {"agree": 8, "disagree": 0, "too_close_to_tell": 2}, "mean_difference": -0.012, "mean_absolute_difference_as_percent_of_the_mean_size": 4.2, "mean_absolute_difference_in_changes_between_members_as_percent_of_their_mean_size": 7.3}, "DD-PBE0 against r²SCAN": {"on_each_member's_sign": {"agree": 5, "disagree": 0}, "on_each_pair's_order": {"agree": 8, "disagree": 0, "too_close_to_tell": 2}, "mean_difference": -0.008, "mean_absolute_difference_as_percent_of_the_mean_size": 3.1, "mean_absolute_difference_in_changes_between_members_as_percent_of_their_mean_size": 8.3}, "HISS against r²SCAN": {"on_each_member's_sign": {"agree": 5, "disagree": 0}, "on_each_pair's_order": {"agree": 7, "disagree": 0, "too_close_to_tell": 3}, "mean_difference": 0.042, "mean_absolute_difference_as_percent_of_the_mean_size": 10.9, "mean_absolute_difference_in_changes_between_members_as_percent_of_their_mean_size": 6.2}, "HSE06, relaxed against r²SCAN": {"on_each_member's_sign": {"agree": 5, "disagree": 0}, "on_each_pair's_order": {"agree": 8, "disagree": 0, "too_close_to_tell": 2}, "mean_difference": -0.012, "mean_absolute_difference_as_percent_of_the_mean_size": 4.2, "mean_absolute_difference_in_changes_between_members_as_percent_of_their_mean_size": 10.4}}}, {"quantity": "the barrier of the lowest hop found at charge 0 (H₂ moves to another place), in eV", "methods_and_checks": ["Plane-wave PAW DFT, in periodic amorphous cells of about 72 metal atoms that a learned potential quenched and r²SCAN relaxed. r²SCAN found the structures, and the hybrids are single points there. DD-PBE0 has 1/ε∞ of exact exchange, and HISS is a double range-separated hybrid. \"HSE06, relaxed\" is no single point, but has each structure converged again in HSE06. At each charge DFT relaxed starting structures about the site, and for a full shell that stayed there a learned potential proposed more. The lowest form at the site was taken, which needn't be the lowest in the cell. Where hops were searched, it then settled, step by step, into any lower minimum that it reaches with its electrons kept, either over less than 0.2 eV or, if that minimum is no hop away, by a way no higher than its lowest hop. Values are for the settled form unless they say otherwise. Only intact H₂ was searched, and a split pair may lie lower. Its turning is treated as a harmonic vibration, which is crude in a wide void. A hop moves an O or H by over 1.5 Å to another site, or changes what an H is bonded to. It keeps any trapped electrons at every minimum and saddle on its way, and in r²SCAN has a barrier back of at least 0.15 eV. Its barrier is r²SCAN's highest saddle over the start, with no zero-point energy or correction for images. Where it has several, those within 0.1 eV of that one were tested too, and some lower ones, as where its prefactor is large. Its rate adds the waiting time over any of them that lengthens the wait by a quarter or more in some method. An untested one may still be the slowest. A rate is along that one way, and counts no time in any minimum but the start. A hop's end may fall further. A single hop may be undone, so these aren't the activation energies of diffusion. A hop is a site's lowest of its sort in r²SCAN, even where the defect would sooner ionise. A site has no value where none of that sort was converged, and may have none where its search suggests a lower one, so those that have one needn't be typical. Nor has it one in a method in which the hop is shallow, with a filled level at its start or a counted saddle over the conduction edge or within 0.3 eV of it. Against the RPA at the same structures, 36 barriers of defects with H were on average 12% lower in r²SCAN, and 7 to 8% in HSE06 and DD-PBE0, while HISS's scattered by 12%. For 24 of bare vacancies, the root mean square difference was 5% in HSE06 and DD-PBE0, 10% in r²SCAN and 14% in HISS. Converged again in cells eight times as large, in r²SCAN at the lower cutoff, 61 barriers moved by 0.10 eV (root mean square; 12% of their mean), and most where the defect rearranges the film widely. Nine more had saddles whose filled level lay over r²SCAN's conduction edge or within 0.3 eV of it, and at least four of those ionised. Even with their electrons kept at the defect, the nine fell by 25% on average (17% in HSE06 at those structures), and two by over 75%. We found no measured barrier or rate that is known to be this defect's, so these values are unchecked. Models of films' anneals and transistors' drift that were built on like calculations have missed their tests against measurements."], "members": [{"member": "cell 2, site 117", "r²SCAN": 0.35, "HSE06": 0.3, "DD-PBE0": 0.31, "HISS": 0.28, "HSE06, relaxed": 0.3}, {"member": "cell 3, site 72", "r²SCAN": 0.5, "HSE06": 0.51, "DD-PBE0": 0.51, "HISS": 0.52, "HSE06, relaxed": 0.51}, {"member": "cell 4, site 146", "r²SCAN": 0.76, "HSE06": 0.72, "DD-PBE0": 0.72, "HISS": 0.64, "HSE06, relaxed": 0.72}, {"member": "cell 6, site 120", "r²SCAN": 1.26, "HSE06": 1.26, "DD-PBE0": 1.26, "HISS": 1.32, "HSE06, relaxed": 1.26}, {"member": "cell 7, site 84", "r²SCAN": 1.62, "HSE06": 1.63, "DD-PBE0": 1.63, "HISS": 1.75, "HSE06, relaxed": 1.63}], "agreement": {"margin": 0.05, "all methods": {"on_each_member's_sign": {"agree": 5, "disagree": 0}, "on_each_pair's_order": {"agree": 10, "disagree": 0}}, "HSE06 against r²SCAN": {"on_each_member's_sign": {"agree": 5, "disagree": 0}, "on_each_pair's_order": {"agree": 10, "disagree": 0}, "mean_difference": -0.014, "mean_absolute_difference_as_percent_of_the_mean_size": 2.4, "mean_absolute_difference_in_changes_between_members_as_percent_of_their_mean_size": 5.2}, "DD-PBE0 against r²SCAN": {"on_each_member's_sign": {"agree": 5, "disagree": 0}, "on_each_pair's_order": {"agree": 10, "disagree": 0}, "mean_difference": -0.012, "mean_absolute_difference_as_percent_of_the_mean_size": 2.2, "mean_absolute_difference_in_changes_between_members_as_percent_of_their_mean_size": 4.5}, "HISS against r²SCAN": {"on_each_member's_sign": {"agree": 5, "disagree": 0}, "on_each_pair's_order": {"agree": 10, "disagree": 0}, "mean_difference": 0.004, "mean_absolute_difference_as_percent_of_the_mean_size": 8.9, "mean_absolute_difference_in_changes_between_members_as_percent_of_their_mean_size": 19.1}, "HSE06, relaxed against r²SCAN": {"on_each_member's_sign": {"agree": 5, "disagree": 0}, "on_each_pair's_order": {"agree": 10, "disagree": 0}, "mean_difference": -0.014, "mean_absolute_difference_as_percent_of_the_mean_size": 2.4, "mean_absolute_difference_in_changes_between_members_as_percent_of_their_mean_size": 5.2}}}]}